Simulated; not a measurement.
{"fragment": "HCN", "formula": "CHN", "face": "RhAl(110)", "about": "Part of a network of reactions for the thermal atomic layer deposition of RhAl on itself. The slab was cut from the crystal at rev-vdW-DF2's lattice (a = 2.990 Å), and is 6.4 Å thick, with its lowest 50% of atoms held and Al and Rh outermost. In rev-vdW-DF2 it had the lowest surface energy of 8 endings of 5 low-index faces that aren't polar, each in its smallest cell, at chemical potentials midway between those of the film's equilibria with its two neighbouring solids. In rev-vdW-DF2's tests of this slab with Cl, CO and an adatom, a finer k-mesh than the energies' moved an energy of adsorption by up to 0.04 eV (2.3%), a wider cell (where the site was the same) by 0.009 eV (0.5%), and more held layers by 0.06 eV (3.7%), where the percentages are of those energies' mean size.", "method": "Plane-wave PAW DFT. rev-vdW-DF2 made the structures and vibrations, from starts that learned potentials proposed, and r²SCAN+rVV10, optB88-vdW and RPBE are single points on those structures. optB88-vdW is close kin to rev-vdW-DF2, so their agreement shows little, and RPBE has no dispersion, so it binds large fragments too weakly. A star marks what is adsorbed. Each fragment is alone in its cell on a clean face, where a film that grows is crowded and rough. Energies are electronic, with no zero-point energy unless they say so. The slab is Al32Rh32, with its lowest 32 atoms held, in a cell of 1.01 nm² by 25 Å, with a dipole correction. Its k-mesh is 2×2 shifted for structures and 3×3 for energies, which are extrapolated from a Gaussian smearing of 0.2 eV. Each energy had a search for lower electronic states. rev-vdW-DF2's also tested for a magnet, and the other methods have spin only where it found one. Free molecules and solids were relaxed in rev-vdW-DF2 too, in cells and meshes of their own, and each method has one cutoff for them and the slab. Atoms count as bonded within 1.22 times the sum of their covalent radii plus 0.1 Å, and hollows of different stacking aren't told apart. Wavenumbers are with the slab held still, so by the reduced mass the stretch of a bond to one of its atoms is too low, by up to about half where that atom is much the lighter.", "search": "The learned potential PET-MAD relaxed 40 starts, which were made by docking it at random sites. It then tried 16 changes to the lowest. Another learned potential relaxed 96 more starts. DFT relaxed 4 of the proposed structures.", "known_errors": ["Against 9 binding energies of H, O and small molecules on Ru, Rh and Ir, derived from measurements, the mean absolute error was 0.33 eV (29% of the mean size) in rev-vdW-DF2, 0.49 (43%) in r²SCAN+rVV10, 0.33 (29%) in optB88-vdW and 0.29 (25%) in RPBE. In rev-vdW-DF2, all of them were too strong. RPBE's error is mostly that of NH₃ and two alkanes, which it binds too weakly or not at all. In rev-vdW-DF2, 7 differences between them of over 0.2 eV (0.61 on average) were 25% off, and 100% had the right sign. So rev-vdW-DF2 missed our pass mark (0.2 eV and 25%, with differences under 50% off and 85% right in sign). Trends between faces are barely tested. No measured case had a halogen, a precursor or a large ligand, or was on Mo or a compound.", "A random 75 early fragments were searched again, about three times as hard and from another seed. In rev-vdW-DF2 that found a state over 0.1 eV lower (3% of a mean formation energy) in 6 of them, by at most 0.8 eV. The larger ones among them had had about 50 to 65 starts on PET-MAD, where later ones have 112."], "adsorption_energy_eV": {"reaction": "HCN(g) → HCN*", "rev-vdW-DF2": -1.32, "r²SCAN+rVV10": -1.56, "optB88-vdW": -1.2, "RPBE": -0.55, "range": "1.01 eV, 87% of their mean size (0.36 eV without RPBE)", "signs": "agree"}, "formation_energy_eV": {"reaction": "CH4(g) + NH3(g) → HCN* + 3 H2(g)", "rev-vdW-DF2": 1.89, "r²SCAN+rVV10": 2.02, "optB88-vdW": 1.9, "RPBE": 2.65, "range": "0.76 eV, 36% of their mean size (0.13 eV without RPBE)", "signs": "agree"}, "desorption": {"about": "Whole, by detailed balance with an ideal gas, assuming that every collision sticks with no barrier, on 15 sites a nm². It may react sooner. The adsorbate's atoms vibrate harmonically on a rigid slab, with imaginary modes and those under 50 cm⁻¹ raised to that, which understates the entropy of what is loosely bound.", "°C": [200, 300, 400], "rev-vdW-DF2_zero_point_change_on_adsorbing_eV": 0.04, "free_energy_of_adsorption_at_10_Pa_eV": {"rev-vdW-DF2": [-0.11, 0.14, 0.39], "r²SCAN+rVV10": [-0.35, -0.1, 0.15], "optB88-vdW": [0.01, 0.27, 0.51], "RPBE": [0.66, 0.91, 1.16]}, "log10_rate_constant_per_s": {"rev-vdW-DF2": [3.0, 5.4, 7.0], "r²SCAN+rVV10": [0.5, 3.3, 5.2], "optB88-vdW": [4.3, 6.5, 8.0], "RPBE": [11.3, 12.2, 12.8], "range": [10.8, 8.9, 7.6], "range_without_RPBE": [3.8, 3.2, 2.8]}}, "in_rev-vdW-DF2": {"bonded": "C to 1 Al and 2 Rh; N to 1 Al and 2 Rh", "bonds_to_the_slab_Å": {"C1–Rh(s)": [2.18, 2.18], "C1–Al(s)": [2.4], "N3–Al(s)": [1.9], "N3–Rh(s)": [2.23, 2.23]}, "own_bonds_Å": {"C1–H2": 1.1, "C1–N3": 1.29}, "bader_charge_e": -1.05, "bader_charges_e": {"C1": 0.2, "H2": 0.12, "N3": -1.37}, "work_function_eV": {"clean": 5.05, "with_it": 4.74}, "d_band_centre_of_the_bonded_atoms_when_clean_eV": -1.61, "largest_move_of_a_slab_atom_Å": 0.25, "wavenumbers_cm-1": "219 266 268 349 417 696 1008 1399 2993", "poses_and_their_eV_above_it_on_the_structures_mesh": [["C to 1 Al and 2 Rh; N to 1 Al and 2 Rh", 0.0], ["C to 1 Rh; N to 1 Al and 1 Rh", 0.24], ["C to 2 Al and 1 Rh; N to 2 Al and 1 Rh", 0.35], ["N to 1 Rh", 0.39]], "structure_Å": "C1 0.00 0.00 1.49; H2 -0.42 0.30 2.46; N3 1.05 -0.74 1.32; Al(s) -1.51 1.07 -0.04; Rh(s) -0.53 -1.35 -0.14; Rh(s) 1.10 0.95 -0.14; Al(s) 2.24 -1.58 0.10"}, "run_times": ["a search for a fragment's poses with the learned potential PET-MAD (67 atoms): 107 s on 16 vCPUs (AMD EPYC).", "relaxations with a learned potential, and not DFT (67 atoms): 13 s on one shared H100.", "rev-vdW-DF2 relaxation of a slab, 5 runs (64 to 67 atoms): 21 to 210 s each on 16 vCPUs (AMD EPYC, Intel Xeon).", "rev-vdW-DF2 single point on a slab, with a search for lower electronic states, 3 runs (64 to 67 atoms): 12 to 153 s each on 16 vCPUs (AMD EPYC).", "r²SCAN+rVV10 single point on a slab, with a search for lower electronic states, 2 runs (64 to 67 atoms): 72 to 114 s each on 16 vCPUs (AMD EPYC).", "optB88-vdW single point on a slab, with a search for lower electronic states, 2 runs (64 to 67 atoms): 21 to 107 s each on 16 vCPUs (AMD EPYC, Intel Xeon).", "RPBE single point on a slab, with a search for lower electronic states, 2 runs (64 to 67 atoms): 18 to 29 s each on 16 vCPUs (AMD EPYC).", "rev-vdW-DF2 force constants of an adsorbate by finite differences in the DFT code (67 atoms): 182 s on 16 vCPUs (AMD EPYC)."]}